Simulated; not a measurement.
{"formula": "Tl2CrNpSe4", "space_group": "P2/m", "property": "band gap", "method": {"name": "HSE06, without phonons or spin–orbit coupling", "program": "dft"}, "notes": ["HSE06 exaggerates a metal's splitting of the spins, and can make a half-metal of one that really has no such gap, or no moments.", "The calculation keeps the crystal's symmetry, so it could miss a gap that needs orbitals or charges to order, or atoms to pair.", "The remaining notes are on the crystal's structure and ground state.", "A partly filled 5f shell has several states in r²SCAN, and a calculation can end in one that is up to 0.1 eV per atom above the lowest, with another gap and another ranking of the magnetic orders.", "The ground state's moments on neptunium are the spins alone, without the orbital moments that spin–orbit coupling brings. The real moments on neptunium, and their order, may be quite different, or they may vanish.", "r²SCAN puts the filled 5f levels of neptunium too high and the empty ones too low, which can close a gap, and then makes its magnetic order unreliable.", "Without a U, r²SCAN+rVV10 can turn an insulating sulfide or selenide with moments into a metal, as r²SCAN did GaV₄S₈ in our tests, though most such metals had no gap in HSE06 either.", "r²SCAN+rVV10 can give a metal moments that are too large, or that the real one lacks, and can choose the wrong order."], "caution": "Some of these results are doubtful; see the notes after them.", "structure": {"cell": {"a": 6.826, "b": 4.046, "c": 8.044, "beta": 106.95}, "sites": [["Tl", "1a", 0, 0, 0], ["Tl", "1e", 0.5, 0.5, 0], ["Cr", "1f", 0, 0.5, 0.5], ["Np", "1g", 0.5, 0, 0.5], ["Se", "2m", 0.2104, 0, 0.6899], ["Se", "2n", 0.2455, 0.5, 0.2982]], "relaxed_in": "r²SCAN+rVV10", "starting_structure": "a calculated one from the Alexandria database"}, "values": {"band_gap_eV": 0.0}, "ground_state": {"method": "r²SCAN+rVV10", "program": "dft", "energy_above_hull_meV_per_atom": 75, "band_gap_eV": 0.0, "band_gap_with_spin_orbit_eV": 0.0, "magnetic_order": "ferromagnetic", "kind_of_order_is_decided_in_this_method": false}, "notes_on_the_results": {"notes": ["It is a half-metal in HSE06: the minority spin has a gap of 1.29 eV, with the Fermi level about 0.5 eV above the gap's lower edge.", "In r²SCAN+rVV10 it is a half-metal too.", "The remaining notes are on the crystal's structure and ground state.", "The magnetic order is undecided, since the lowest states are too close to rank with confidence."], "on_the_method": {"known_error": "In our tests HSE06 and r²SCAN disagreed on which magnets are half-metals, as on Co₂MnSi and Co₂FeSi, and we have no test of one spin's gap against measurement."}}, "run_times": {"this_property": ["HSE06 single point with band energies, 3 runs (8 atoms, 72 k-points, bands at 11 k-points, spin-polarised): 7.3 to 31 min each on 16 vCPUs (Intel Xeon), summing to 50 min.", "PBEsol+U single point, 3 runs (8 atoms, 12 k-points, spin-polarised): 12 to 83 s each on 4 vCPUs (Intel Xeon), summing to 1.9 min.", "PBEsol+U search for the lowest filling of the orbitals (8 atoms, 12 k-points, spin-polarised, light settings): 3.4 min on 4 vCPUs (Intel Xeon).", "HSE06 single point with band energies, with its SCF unconverged, 2 runs (8 atoms, 72 k-points, bands at 11 k-points, spin-polarised): 3.7 to 6.7 min each on 16 vCPUs (Intel Xeon).", "Together these used 17 vCPU-hours."]}}